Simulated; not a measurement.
{"formula": "AcGa(PO4)2", "space_group": "P-3", "property": "refractive index and optical absorption", "method": {"name": "r²SCAN by independent particles, moved to HSE06's gap, without excitons, local fields, phonons or spin–orbit coupling", "program": "dft", "known_error": "In our tests on 54 crystals with direct gaps over 1.2 eV, it missed the refractive index measured below the gap by 3% on average, while Abbe numbers were about a quarter too high, and absorption near the edge was often only half the measured."}, "notes": ["The onsets share the error of HSE06's gap. In our tests on 19 crystals other than halides to which it gave over 6 eV, HSE06 missed the measured gap, mostly an edge of absorption, by 0.65 eV on average, and was usually too narrow.", "Coordinates of k are in the reciprocal axes of the conventional cell.", "The remaining notes are on the crystal's structure and ground state.", "The gap in r²SCAN is typically 20 to 30% too narrow, by our tests."], "values": {"refractive_index_at_long_wavelengths": 1.73, "electronic_permittivity": 2.98, "refractive_index_at_589_nm": 1.74, "refractive_index_at_589_nm_by_polarisation": {"across c": 1.74, "along c": 1.75}, "birefringence_at_long_wavelengths": 0.01, "birefringence_at_589_nm": 0.011, "abbe_number": 75, "onset_of_direct_absorption_at_1_per_μm_eV": 7.78, "onset_above_band_gap_eV": 0.6, "onset_of_direct_absorption_at_10_per_μm_eV": 8.52, "direct_absorption_at_589_nm_per_μm": 0, "efficiency_of_an_ideal_solar_cell_0.5_μm_thick_by_direct_absorption_percent": 0.0}, "structure": {"cell": {"a": 4.89, "c": 7.104}, "sites": [["Ga", "1a", 0, 0, 0], ["Ac", "1b", 0, 0, 0.5], ["P", "2d", "1/3", "2/3", 0.2351], ["O", "2d", "1/3", "2/3", 0.4524], ["O", "6g", 0.0718, 0.3382, 0.1736]], "relaxed_in": "r²SCAN", "starting_structure": "a calculated one from the Alexandria database"}, "ground_state": {"method": "r²SCAN", "program": "dft", "energy_above_hull_meV_per_atom": 17, "magnetic_order": "none"}, "notes_on_the_results": {"notes": ["Every transition is moved up by 1.13 eV, which makes the least direct gap 7.54 eV, as in HSE06. The band gap in HSE06 is 7.18 eV, and without phonons nothing is absorbed between the two.", "The transition across r²SCAN's least direct gap, at a point near k = (0, 0, 0.08), is weak: its Kane energy 2|p|²/m is 0.74 eV, as a mean over polarisations (1.1 across c and 0.00 along c). That is summed over the 2 transitions within about 0.03 eV of the lowest. The first transition at that point whose mean Kane energy is 1 eV or more lies 1.00 eV higher.", "Some polarisation reaches 1 per μm at 7.61 eV, and at 8.04 eV all of them do, a spread of 0.44 eV. By axis, it is first reached at 7.61 eV across c and 8.04 eV along c.", "Up to 15 eV, the mean ε₂, smoothed by 0.1 eV, has peaks of 3.2 at 9.3 eV, 3.8 at 10.5 eV, 3.8 at 11.5 eV and 3.2 at 14.2 eV."]}, "run_times": {"this_property": ["HSE06 single point with band energies (12 atoms, 36 k-points, bands at 3 k-points): 21 s on 16 vCPUs (Intel Xeon).", "r²SCAN single point with independent-particle optics, 2 runs (12 atoms, 150 k-points): 28 s (1 k-point for the optics, 36 empty bands) and 23 min (48 empty bands, k·p interpolation between the k-points) on 4 vCPUs (Intel Xeon).", "Together these used 1.7 vCPU-hours."]}}